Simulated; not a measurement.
{"material": "amorphous SiO₂/largely crystalline HfO₂ with an oxide layer of 75% Sr and 25% La", "family": "dipole layers between amorphous silica and largely crystalline hafnia", "design": {"dopant": "La", "codopant": "Sr", "share": 75}, "added_cations_1e14_per_cm2": {"La": 1.81, "Sr": 5.44}, "method": "Learned potentials made this structure. NEP89 quenched the two films, and PET-MAD relaxed them, and then, with every mass set to 25 u, melted the middle of the stack at 5000 K, held it at 3200 K for 4.5 ps, cooled it to 1400 K in 9 ps and then to 100 K, and relaxed it. r²SCAN at 500 eV (PAW, Γ point, dipole correction) then relaxed it for up to 12 steps, towards 0.12 eV/Å. Atoms tagged 0 stayed where the potentials put them, and those tagged 2 moved as one body. The undoped stacks' and crystalline oxides' values were calculated beforehand in the DFT code, with the same PAW files. A threshold shift is the vacuum step of a blank, which is the same stack with a layer of HfO₂, less this stack's.", "check_against_measurements": "This method missed its check: for six elements, differences between mean shifts were 0.32 V off, where 0.25 was allowed and predicting no change gives 0.44. That supports a large change's direction, and not its size. The other quantities are unchecked. Measured with Sr alone, in other stacks: the most negative of five caps of unknown dose (Kirsch et al., Applied Physics Letters, 2008), whose shifts were 0.25 to 0.6 V in size (Sivasubramani et al., VLSI Symposium 2007).", "limits": "There is no silicon channel, gate metal or fixed charge, and the layer was put at the interface by hand. The potentials have no explicit long-range electrostatics. PET-MAD's energies favour large dipoles more than r²SCAN's do, so it probably exaggerates differences between layers. The slab's free faces can set its gap. The melt's height is fixed by an assumed volume for each oxide, which the added thickness mostly repeats.", "note": "This is one small glass. Its step scatters from glass to glass by 0.6 to 1.2 V, depending on the layer, so only the mean of many is a prediction. A state's shares are as the DFT code divides it among the atoms, and another division would give other shares.", "zero_of_the_shifts": "The blank only adds HfO₂ to HfO₂, which should shift nothing, yet its vacuum step lies 0.26 ± 0.05 V from that of the stack with no layer, for an unknown cause. So the zero of these shifts is unsure by about that much, and those from the blank were mostly more negative than the measured ones.", "threshold_shift_of_all_cells_V": {"mean": -1.017, "standard_error": 0.077, "cells": 128, "mean_from_the_stack_with_no_layer": -0.752}, "r2SCAN": {"vacuum_step_hafnia_less_silica_eV": -2.028, "slab_gap_eV": 2.792, "highest_filled_state_shares": {"O": 0.93, "Si": 0.06, "Hf": 0.0, "Sr": 0.01, "La": 0.0}, "lowest_empty_state_shares": {"O": 0.39, "Si": 0.0, "Hf": 0.61, "Sr": 0.0, "La": 0.0}, "threshold_shift_V": 0.738, "largest_force_left_eV_per_angstrom": 0.076, "dopants": {"La": {"effective_coordination_number": 4.97, "oxygen_bond_angstrom": 2.413, "share_of_its_oxygens_on_Si": 0.73, "share_of_its_oxygens_on_Hf": 0.45}, "Sr": {"effective_coordination_number": 5.66, "oxygen_bond_angstrom": 2.548, "share_of_its_oxygens_on_Si": 0.74, "share_of_its_oxygens_on_Hf": 0.42}}, "Si_O_Si_bridges": 36, "oxygens_on_one_Si": 24, "O_O_bonds": 0}, "structure_from_the_learned_potentials": {"cell_angstrom": [10.5, 10.5, 29.0], "elements": "O Si O Si O O O Si Si Si Si O O O O O O O Si O O O O O O O O Si Si O O O Si Si Si Si O O O O O Si O Si Si O O Si O O O Si Si Si O O Si O O O O O O O O O O Si Si O O Si O O O Hf Hf O O O O Hf Hf O O Hf O O O Hf Hf O Hf O O O O O O Hf Hf Hf O Hf Hf O O O O O O O O O Hf Hf Hf O O O O Hf Hf O O O Hf O O Hf O Hf Hf O Hf O O O O Hf O O O O Sr Sr O O Sr Sr La O O O Sr O O O O Sr La", "tags": "00011100100010000111001100100010110000110000111000011111110011111011111012211122112222122111112111222211121111111112222122222211112121212212222211111111111111111", "positions_angstrom": [[5.39, 8.342, 5.705], [2.246, 3.444, 5.789], [2.34, 6.485, 7.773], [9.36, 9.792, 11.662], [10.162, 5.1, 11.442], [3.276, 7.625, 12.124], [1.194, 2.421, 5.072], [0.856, 8.887, 6.288], [7.504, 3.861, 9.882], [4.861, 2.137, 6.404], [2.404, 6.354, 6.144], [0.125, 1.775, 7.397], [7.909, 0.911, 17.763], [1.341, 10.381, 5.85], [5.27, 7.155, 8.021], [6.27, 3.005, 6.416], [5.158, 4.375, 8.264], [4.003, 3.057, 10.478], [2.356, 3.041, 10.792], [3.345, 6.741, 16.678], [3.773, 2.955, 5.497], [7.704, 4.504, 8.299], [8.053, 9.193, 16.322], [8.468, 5.018, 14.01], [3.962, 6.274, 5.775], [1.108, 8.76, 7.885], [8.899, 8.56, 12.614], [6.443, 4.4, 7.268], [5.823, 9.786, 6.319], [7.312, 9.922, 5.73], [8.0, 10.421, 10.751], [1.628, 7.661, 5.549], [2.202, 4.098, 19.249], [7.062, 4.199, 14.19], [0.986, 2.712, 8.377], [5.941, 8.342, 8.876], [6.418, 5.698, 6.276], [5.719, 9.681, 7.948], [3.71, 10.209, 11.493], [6.429, 4.027, 15.763], [4.353, 1.982, 7.955], [0.433, 1.247, 5.893], [5.031, 0.62, 5.845], [8.786, 10.09, 6.283], [7.824, 0.326, 16.228], [5.142, 8.317, 10.309], [2.587, 8.21, 9.801], [1.553, 7.498, 8.787], [9.752, 8.802, 6.02], [9.444, 0.815, 5.431], [1.853, 4.984, 5.454], [2.431, 7.433, 13.576], [0.52, 5.063, 10.109], [3.632, 8.733, 10.936], [9.906, 9.192, 10.165], [2.092, 4.657, 10.46], [9.971, 2.259, 16.316], [6.326, 2.63, 9.72], [0.121, 3.906, 9.024], [8.699, 10.322, 7.898], [7.539, 8.307, 9.178], [6.858, 5.114, 10.742], [5.836, 5.185, 13.677], [0.442, 6.572, 9.486], [1.741, 2.046, 9.643], [2.088, 3.343, 7.388], [0.991, 6.655, 13.665], [8.536, 9.618, 9.368], [4.885, 2.992, 9.093], [8.63, 3.071, 10.62], [8.826, 3.323, 16.669], [5.295, 6.881, 6.419], [3.418, 6.234, 14.162], [7.816, 0.572, 23.924], [7.488, 9.322, 22.111], [5.035, 5.89, 19.766], [4.798, 2.167, 15.72], [0.899, 7.623, 20.151], [10.257, 0.577, 23.874], [4.959, 9.328, 21.915], [2.174, 8.867, 14.239], [7.31, 4.053, 17.758], [1.126, 4.072, 22.4], [2.565, 4.07, 23.926], [5.006, 7.576, 23.873], [8.962, 5.822, 23.5], [8.139, 5.942, 17.713], [7.816, 4.072, 23.928], [2.239, 2.322, 22.112], [9.985, 2.222, 19.786], [7.552, 10.187, 19.18], [6.218, 7.153, 15.631], [4.763, 2.433, 19.697], [1.066, 0.663, 20.169], [2.566, 0.571, 23.926], [3.566, 4.451, 20.038], [8.831, 8.598, 19.044], [9.049, 0.51, 20.192], [7.488, 2.323, 22.113], [3.71, 5.821, 23.501], [3.711, 9.32, 23.5], [6.376, 4.073, 22.401], [0.252, 1.803, 17.786], [7.092, 7.578, 17.234], [0.043, 9.372, 19.785], [2.238, 9.322, 22.111], [3.639, 7.514, 19.42], [6.117, 7.55, 20.333], [0.914, 3.811, 20.219], [2.788, 2.673, 18.715], [1.652, 5.234, 18.265], [6.072, 4.093, 20.212], [9.282, 0.896, 15.633], [5.645, 5.71, 17.875], [2.204, 0.786, 18.067], [1.125, 0.572, 22.4], [8.962, 2.322, 23.501], [10.257, 4.077, 23.87], [10.211, 2.329, 21.916], [3.279, 1.014, 16.477], [7.817, 7.572, 23.925], [1.126, 7.572, 22.398], [8.961, 9.322, 23.5], [2.566, 7.57, 23.924], [10.21, 9.331, 21.914], [10.209, 5.831, 21.914], [4.688, 9.146, 19.827], [3.759, 0.387, 19.333], [1.404, 9.383, 18.138], [1.995, 7.314, 17.916], [2.238, 5.82, 22.111], [4.814, 5.69, 15.611], [6.375, 7.572, 22.4], [0.539, 7.008, 16.663], [6.375, 0.571, 22.399], [7.222, 2.813, 13.415], [7.488, 5.821, 22.114], [10.257, 7.577, 23.871], [5.999, 9.064, 18.291], [3.711, 2.321, 23.502], [4.961, 2.328, 21.917], [5.006, 4.076, 23.873], [5.007, 0.573, 23.872], [4.959, 5.83, 21.916], [10.258, 8.601, 14.85], [4.533, 5.464, 11.722], [10.243, 0.328, 12.471], [1.88, 2.727, 12.244], [2.362, 0.643, 13.4], [9.735, 5.878, 19.482], [1.504, 5.075, 15.449], [5.663, 2.674, 18.002], [0.537, 2.861, 15.279], [8.661, 3.565, 19.299], [5.934, 1.287, 12.073], [3.722, 3.967, 15.844], [4.417, 1.806, 13.902], [6.095, 0.585, 20.273], [6.464, 0.866, 15.609], [9.718, 2.801, 12.688], [8.409, 6.305, 12.137]]}, "structure_after_r2SCAN": {"cell_angstrom": [10.5, 10.5, 29.0], "elements": "O Si O Si O O O Si Si Si Si O O O O O O O Si O O O O O O O O Si Si O O O Si Si Si Si O O O O O Si O Si Si O O Si O O O Si Si Si O O Si O O O O O O O O O O Si Si O O Si O O O Hf Hf O O O O Hf Hf O O Hf O O O Hf Hf O Hf O O O O O O Hf Hf Hf O Hf Hf O O O O O O O O O Hf Hf Hf O O O O Hf Hf O O O Hf O O Hf O Hf Hf O Hf O O O O Hf O O O O Sr Sr O O Sr Sr La O O O Sr O O O O Sr La", "tags": "00011100100010000111001100100010110000110000111000011111110011111011111012211122112222122111112111222211121111111112222122222211112121212212222211111111111111111", "positions_angstrom": [[5.39, 8.342, 5.705], [2.246, 3.444, 5.789], [2.34, 6.485, 7.773], [9.53, 9.592, 11.573], [10.124, 4.983, 11.412], [3.423, 7.514, 12.01], [1.194, 2.421, 5.072], [0.856, 8.887, 6.288], [7.593, 3.736, 9.808], [4.861, 2.137, 6.404], [2.404, 6.354, 6.144], [0.125, 1.775, 7.397], [8.027, 0.551, 17.322], [1.341, 10.381, 5.85], [5.27, 7.155, 8.021], [6.27, 3.005, 6.416], [5.158, 4.375, 8.264], [4.021, 3.05, 10.445], [2.391, 3.033, 10.793], [3.58, 6.404, 16.291], [3.773, 2.955, 5.497], [7.704, 4.504, 8.299], [8.233, 8.794, 16.026], [8.648, 4.58, 13.881], [3.962, 6.274, 5.775], [1.108, 8.76, 7.885], [9.093, 8.376, 12.55], [6.443, 4.4, 7.268], [5.823, 9.786, 6.319], [7.312, 9.922, 5.73], [8.133, 10.278, 10.761], [1.628, 7.661, 5.549], [2.477, 3.579, 18.806], [7.251, 3.747, 13.937], [0.986, 2.712, 8.377], [5.941, 8.342, 8.876], [6.418, 5.698, 6.276], [5.719, 9.681, 7.948], [3.712, 10.161, 11.422], [6.597, 3.528, 15.475], [4.353, 1.982, 7.955], [0.433, 1.247, 5.893], [5.031, 0.62, 5.845], [8.786, 10.09, 6.283], [7.979, -0.088, 15.797], [5.21, 8.323, 10.318], [2.63, 8.199, 9.755], [1.553, 7.498, 8.787], [9.752, 8.802, 6.02], [9.444, 0.815, 5.431], [1.853, 4.984, 5.454], [2.655, 7.202, 13.453], [0.53, 5.045, 10.113], [3.672, 8.686, 10.886], [9.976, 9.035, 10.041], [2.101, 4.64, 10.472], [10.169, 1.79, 15.931], [6.34, 2.576, 9.66], [0.121, 3.906, 9.024], [8.699, 10.322, 7.898], [7.547, 8.272, 9.117], [7.006, 4.963, 10.734], [6.047, 4.76, 13.413], [0.478, 6.559, 9.522], [1.732, 2.05, 9.66], [2.088, 3.343, 7.388], [1.225, 6.413, 13.496], [8.592, 9.533, 9.324], [4.901, 2.982, 9.073], [8.718, 2.826, 10.381], [9.05, 2.859, 16.324], [5.295, 6.881, 6.419], [3.669, 5.93, 13.838], [8.098, 0.052, 23.451], [7.77, 8.802, 21.637], [5.253, 5.398, 19.321], [5.001, 1.791, 15.375], [1.157, 7.13, 19.687], [10.539, 0.057, 23.4], [5.241, 8.808, 21.441], [2.405, 8.596, 14.2], [7.515, 3.526, 17.454], [1.407, 3.552, 21.926], [2.847, 3.551, 23.452], [5.288, 7.056, 23.399], [9.244, 5.302, 23.026], [8.302, 5.399, 17.412], [8.098, 3.552, 23.455], [2.52, 1.802, 21.638], [10.241, 1.702, 19.347], [7.785, 9.703, 18.644], [6.546, 6.688, 15.222], [4.958, 1.897, 19.26], [1.315, 0.133, 19.721], [2.848, 0.051, 23.452], [3.836, 3.887, 19.628], [9.052, 8.082, 18.567], [9.284, -0.019, 19.695], [7.77, 1.803, 21.639], [3.992, 5.301, 23.027], [3.993, 8.8, 23.026], [6.657, 3.553, 21.927], [0.467, 1.286, 17.364], [7.332, 7.066, 16.878], [0.252, 8.86, 19.316], [2.52, 8.802, 21.638], [3.869, 7.004, 19.044], [6.38, 7.027, 19.861], [1.175, 3.301, 19.756], [3.011, 2.14, 18.283], [1.989, 4.737, 17.834], [6.36, 3.6, 19.692], [9.46, 0.446, 15.235], [5.819, 5.286, 17.427], [2.423, 0.278, 17.61], [1.407, 0.052, 21.927], [9.244, 1.802, 23.028], [10.539, 3.557, 23.396], [10.493, 1.809, 21.442], [3.431, 0.6, 16.011], [8.098, 7.052, 23.452], [1.408, 7.052, 21.924], [9.243, 8.802, 23.027], [2.848, 7.05, 23.45], [10.492, 8.811, 21.44], [10.491, 5.311, 21.441], [4.933, 8.642, 19.381], [3.991, -0.139, 18.853], [1.568, 8.901, 17.648], [2.213, 6.85, 17.535], [2.52, 5.301, 21.638], [5.031, 5.288, 15.297], [6.657, 7.052, 21.926], [0.685, 6.452, 16.404], [6.657, 0.051, 21.926], [7.427, 2.382, 13.151], [7.77, 5.301, 21.64], [10.539, 7.057, 23.397], [6.205, 8.558, 17.845], [3.993, 1.801, 23.028], [5.242, 1.808, 21.444], [5.288, 3.556, 23.399], [5.289, 0.054, 23.398], [5.241, 5.311, 21.442], [10.523, 8.274, 14.727], [4.667, 5.361, 11.536], [10.507, 0.101, 12.296], [1.965, 2.715, 12.268], [2.402, 0.501, 13.347], [10.054, 5.342, 18.969], [1.709, 4.609, 14.991], [5.82, 2.161, 17.579], [0.755, 2.373, 14.913], [8.927, 3.05, 18.931], [6.027, 0.99, 11.8], [3.901, 3.606, 15.524], [4.559, 1.592, 13.574], [6.351, 0.041, 19.806], [6.619, 0.407, 15.15], [9.812, 2.516, 12.407], [8.382, 6.132, 12.232]]}, "run_times": ["melt and quench of 2 cells with the learned potential PET-MAD, 64 runs (161 atoms): 2,054 to 5,359 s each on 4 vCPUs (AMD EPYC, Intel Xeon).", "r²SCAN relaxation, 128 runs (161 atoms): 134 to 1,491 s each on 16 vCPUs (AMD EPYC, Intel Xeon).", "HSE06 single point, 4 runs (161 atoms): 350 to 534 s each on 16 vCPUs (AMD EPYC)."]}